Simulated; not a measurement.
{"formula": "Ba3Au4Zn2Al2", "space_group": "P-3m1", "property": "electric field gradients and quadrupole couplings", "method": {"name": "r²SCAN", "program": "dft", "known_error": "These runs use's own PAW data, which differ from the ground state's."}, "notes": ["The gradients are for atoms at rest. Vzz is the tensor's principal value of largest size. A coupling is the size of eQVzz/h, for the isotope's tabulated quadrupole moment Q (Stone, IAEA, INDC(NDS)-0833, 2021). A site's number counts its element's sites in the structure's order.", "Spin–orbit coupling is left out, which can move the gradients at and beside Au. In our tests it moved some heavy elements' by next to nothing, and Bi's in Bi₂Se₃ by over half."], "caution": "Some of these results are doubtful; see the notes after them.", "values": {"sites": {"Ba1": {"Vzz_1e21_V_per_m2": -8.54, "asymmetry": 0.0, "isotope": "137Ba", "quadrupole_coupling_size_MHz": 48.7, "highest_NQR_line_MHz": 24.4}, "Ba2": {"Vzz_1e21_V_per_m2": -6.97, "asymmetry": 0.0, "isotope": "137Ba", "quadrupole_coupling_size_MHz": 39.8, "highest_NQR_line_MHz": 19.9}, "Au1": {"Vzz_1e21_V_per_m2": 29.1, "asymmetry": 0.0, "Vzz_axis": "along c", "isotope": "197Au", "quadrupole_coupling_size_MHz": 385, "highest_NQR_line_MHz": 192}, "Au2": {"Vzz_1e21_V_per_m2": 14.3, "asymmetry": 0.0, "Vzz_axis": "along c (towards a neighbouring Al)", "isotope": "197Au", "quadrupole_coupling_size_MHz": 188, "highest_NQR_line_MHz": 94.2}, "Zn": {"Vzz_1e21_V_per_m2": 8.75, "asymmetry": 0.0, "isotope": "67Zn", "quadrupole_coupling_size_MHz": 25.8, "highest_NQR_line_MHz": 7.74}, "Al": {"Vzz_1e21_V_per_m2": -0.37, "asymmetry": 0.0, "isotope": "27Al", "quadrupole_coupling_size_MHz": 1.29, "highest_NQR_line_MHz": 0.388}}}, "structure": {"cell": {"a": 4.545, "c": 16.644}, "sites": [["Ba", "1a", 0, 0, 0], ["Ba", "2c", 0, 0, 0.2808], ["Au", "2d", "1/3", "2/3", 0.137], ["Au", "2d", "1/3", "2/3", 0.5886], ["Zn", "2d", "1/3", "2/3", 0.8607], ["Al", "2d", "1/3", "2/3", 0.4381]], "relaxed_in": "r²SCAN", "starting_structure": "a calculated one from the Alexandria database"}, "ground_state": {"method": "r²SCAN", "program": "dft", "energy_above_hull_meV_per_atom": 92, "magnetic_order": "none"}, "notes_on_the_results": {"notes": ["By Löwdin's projections in the DFT code, Au1's d orbitals hold 9.74 electrons, and dxy + dx²−y² − (dxz + dyz)/2 − dz² is 0.00, with z along the axis of Vzz; Au2's d orbitals hold 9.61 electrons, and dxy + dx²−y² − (dxz + dyz)/2 − dz² is +0.02, with z along the axis of Vzz. These counts move charge from anions to cations, so they compare only between sites with like neighbours, and to about 0.03 electron. A positive imbalance makes Vzz more positive, but uneven p orbitals, which aren't counted, often outweigh it.", "The gradient at Au1 and Au2 is less sure than the known error says. Those of linear gold(I) were 11 to 38% too small, and those of square-planar gold(III) up to 1.9 mm/s off, most of all where the measured one is near zero.", "At Ba1, Ba2, Zn and Al, a coarser mesh of k-points may change the gradient by up to a quarter, or by 0.04 × 10²¹ V/m² where it is small."]}, "run_times": {"this_property": ["r²SCAN single point with electric field gradients (11 atoms, 784 k-points): 70 s on 4 vCPUs (Intel Xeon).", "r²SCAN single point with electric field gradients on a coarser k-mesh as a check (11 atoms, 363 k-points): 32 s on 4 vCPUs (Intel Xeon).", "r²SCAN single point (11 atoms, 363 k-points): 29 s on 4 vCPUs (AMD EPYC).", "Together these used 8.7 vCPU-minutes."]}}